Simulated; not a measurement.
{"formula": "GeN4H10F6", "space_group": "P2_1/c", "property": "orbital make-up of the electronic states", "method": {"name": "r²SCAN+rVV10, with Löwdin's projections of the states", "program": "our DFT code", "known_error": "In our tests on 61 crystals, our DFT code and VASP agreed within 0.05 eV on a centre and 1 point on a share nine times in ten, but another choice of orbitals often changes a share by 10 to 60% of itself, and typically moves a centre by 0.1 eV, or by 0.3 for an early metal's d and 0.7 for a metal's p."}, "notes": ["Our DFT code projects the states on free atoms' orbitals, made orthogonal by Löwdin's method, and our own script averages over energy, so counts and shares are approximate.", "A shell's centre is the mean energy of the middle 80% of its filled states, over all its element's atoms, and its marks are the means around their 10% and 90% points. Its count includes its share of the bonds, so a formally empty shell has one too.", "What a shell has below the lowest energy that is counted, as in the 2s bands of N, O and F, is left out, so its count can be short.", "Energies are from the valence-band top, and states are counted down to −12 eV, or −17 for Ge 4s. A shell may have gaps between its marks, so its centre is a mean and needn't be a level. Weight in a distant band can pull a mark far out, and the centre too.", "The shares of the highest filled and the lowest empty state are means over any states that are degenerate with them. Those within 0.3 eV can differ, since a flatter band nearby can outweigh that state.", "The rest of the states lies in shells that aren't named, such as most elements' outer s, or in no orbital, as between the atoms.", "The remaining notes are on the crystal's structure and ground state.", "In a crystal of molecules, the gap in r²SCAN+rVV10 was typically 35 to 45% narrower than by G₀W₀ in our tests."], "structure": {"cell": {"a": 5.869, "b": 5.096, "c": 11.541, "beta": 110.27}, "sites": [["Ge", "2a", 0, 0, 0], ["N", "4e", 0.3108, 0.0994, 0.7779], ["N", "4e", 0.4102, 0.1618, 0.3419], ["H", "4e", 0.1563, 0.1427, 0.7048], ["H", "4e", 0.2672, 0.5348, 0.3332], ["H", "4e", 0.2776, 0.0798, 0.3683], ["H", "4e", 0.4344, 0.0143, 0.7405], ["H", "4e", 0.4546, 0.7171, 0.0792], ["F", "4e", 0.0787, 0.6953, 0.6376], ["F", "4e", 0.1234, 0.7487, 0.4232], ["F", "4e", 0.2934, 0.152, 0.0565]], "relaxed_in": "r²SCAN+rVV10", "starting_structure": "a calculated one from the Materials Project"}, "values": {"filled_shells": {"Ge 4s": {"electrons_per_atom": 0.5, "centre_eV": -7.86, "lower_mark_eV": -8.2, "upper_mark_eV": -7.4}, "Ge 4p": {"electrons_per_atom": 0.7, "centre_eV": -5.02, "lower_mark_eV": -5.5, "upper_mark_eV": -4.1}, "N 2p": {"electrons_per_atom": 3.8, "centre_eV": -5.49, "lower_mark_eV": -8.1, "upper_mark_eV": -0.4}, "H 1s": {"electrons_per_atom": 0.4, "centre_eV": -6.34, "lower_mark_eV": -8.1, "upper_mark_eV": -3.2}, "F 2p": {"electrons_per_atom": 5.6, "centre_eV": -3.0, "lower_mark_eV": -5.5, "upper_mark_eV": -1.9}}, "shares_within_0.3_eV_of_the_valence_band_top_percent": {"N 2p": 79, "H 1s": 6, "F 2p": 6, "the rest": 10}, "shares_within_0.3_eV_of_the_conduction_band_bottom_percent": {"Ge 4s": 34, "H 1s": 24, "F 2p": 15, "N 2p": 5, "Ge 4p": 1, "the rest": 22}, "shares_of_the_highest_filled_state_percent": {"N 2p": 78, "F 2p": 7, "H 1s": 6, "the rest": 9}, "shares_of_the_lowest_empty_state_percent": {"Ge 4s": 32, "H 1s": 27, "F 2p": 14, "N 2p": 4, "the rest": 23}}, "ground_state": {"method": "r²SCAN+rVV10", "program": "our DFT code", "energy_above_hull_meV_per_atom": 128, "magnetic_order": "none"}, "run_times": {"this_property": ["Our DFT code, r²SCAN+rVV10 single point with density of states (42 atoms, 75 k-points, 550-point k-mesh for the density of states): 32 s on 16 vCPUs (AMD EPYC)."]}}